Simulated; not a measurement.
{"formula": "Y3ZrIr8", "space_group": "R3m", "property": "relaxed structure and formation energy", "method": {"name": "r²SCAN", "program": "dft", "known_error": "On alloys and other crystals with few anions or none in our tests, it missed measured formation enthalpies by 0.05 eV per atom and volumes by 1.5% on average. Its competing phases and elements may have used any of our builds. Put on one zero, their energies agreed within 0.13 meV per atom in nine of ten, but about one magnetic run in fifty ended in another state."}, "notes": ["A learned potential took the relaxation's first steps, and DFT finished it. No distortion of lower symmetry was looked for, except any that an order of spins or orbitals brings, so the crystal may be unstable against one.", "The values with spin–orbit coupling rest on a further run, with no atom moved. All the others leave it out.", "The hull is built from a list of measured and predicted phases of these elements, in the same method. Most of those were relaxed by a learned potential and then loosely by DFT, which in a few left the potential's cell as it was.", "In our tests the cohesive energies of 22 transition metals missed by 0.4 eV per atom on average, and a compound carries its elements' errors in proportion.", "The states at the Fermi level are averaged over about 0.1 eV.", "A label such as Y1 counts that element's sites, in the structure's order.", "The formation energy is relative to hcp Y (ferromagnetic in r²SCAN, unlike the real metal; the moments lower that metal by about 40 meV per Y atom), ω-Zr (lower in r²SCAN than its usual form) and fcc Ir.", "Our list of phases has no other structure of this formula, so none was compared."], "values": {"formation_energy_eV_per_atom": -0.832, "energy_above_hull_meV_per_atom": 38, "cohesive_energy_eV_per_atom": 7.09, "band_gap_eV": 0.0, "states_at_fermi_level_per_eV_per_atom": 0.47, "unenhanced_sommerfeld_coefficient_mJ_per_K2_per_mol_of_atoms": 1.11, "density_g_per_cm3": 14.93, "volume_Å3_per_atom": 17.57, "magnetic_order": "none", "formation_energy_with_spin_orbit_eV_per_atom": -0.842, "band_gap_with_spin_orbit_eV": 0.0, "states_at_fermi_level_with_spin_orbit_per_eV_per_atom": 0.51, "dimensions_of_bonding": 3, "is_polar": true, "nearest_neighbours_Å": {"Ir–Ir": 2.63, "Y–Ir": 3.07, "Zr–Ir": 3.08}, "neighbours": {"Y1": "12 Ir (3 at 3.07, 6 at 3.09 and 3 at 3.11 Å), 3 Zr at 3.25 Å and 1 Y at 3.26 Å", "Y2": "12 Ir (3 at 3.11, 6 at 3.13 and 3 at 3.14 Å) and 4 Y (3 at 3.25 and 1 at 3.26 Å)", "Y3": "12 Ir (3 at 3.11, 6 at 3.12 and 3 at 3.15 Å), 1 Zr at 3.23 Å and 3 Y at 3.25 Å", "Zr": "12 Ir (3 at 3.08, 6 at 3.09 and 3 at 3.11 Å) and 4 Y (1 at 3.23 and 3 at 3.25 Å)", "Ir1": "6 Ir at 2.63 Å, 3 Y at 3.11 Å and 3 Zr at 3.11 Å [icosahedron]", "Ir2": "6 Ir at 2.68 Å and 6 Y at 3.11 Å [icosahedron]", "Ir3": "6 Ir at 2.63 to 2.68 Å, 4 Y (1 at 3.07, 2 at 3.12 and 1 at 3.14 Å) and 2 Zr at 3.09 Å [icosahedron]", "Ir4": "6 Ir at 2.63 to 2.68 Å, 1 Zr at 3.08 Å and 5 Y (2 at 3.09, 2 at 3.13 and 1 at 3.15 Å) [icosahedron]"}, "lowest_mixture_of_other_formulas": [{"formula": "YIr2", "space_group": "Fd-3m", "share_of_atoms": 0.75, "formation_energy_eV_per_atom": -0.872, "structure_is_from": "the Materials Project"}, {"formula": "ZrIr2", "space_group": "I4_1/amd", "share_of_atoms": 0.25, "formation_energy_eV_per_atom": -0.863, "structure_is_from": "Alexandria"}], "energy_above_that_mixture_meV_per_atom": 38}, "structure": {"cell": {"a": 5.302, "c": 25.985}, "sites": [["Y", "3a", 0, 0, 0], ["Y", "3a", 0, 0, 0.1254], ["Y", "3a", 0, 0, 0.5006], ["Zr", "3a", 0, 0, 0.625], ["Ir", "3a", 0, 0, 0.3128], ["Ir", "3a", 0, 0, 0.8127], ["Ir", "9b", 0.1657, 0.8343, 0.8974], ["Ir", "9b", 0.1675, 0.8325, 0.3948]], "relaxed_in": "r²SCAN", "before_relaxation": {"source": "a calculated one from the Alexandria database", "space_group": "R3m", "cell": {"a": 5.338, "c": 26.127}, "sites": [["Y", "3a", 0, 0, 0], ["Y", "3a", 0, 0, 0.1254], ["Y", "3a", 0, 0, 0.5006], ["Zr", "3a", 0, 0, 0.625], ["Ir", "3a", 0, 0, 0.3128], ["Ir", "3a", 0, 0, 0.8127], ["Ir", "9b", 0.1657, 0.8343, 0.8973], ["Ir", "9b", 0.1675, 0.8325, 0.3948]]}}, "notes_on_the_results": {"notes": ["No lower state came from starting with parallel spins."]}, "run_times": {"relaxation_and_ground_state": ["The learned potential PET-MAD, first guess at the structure, which DFT may not use (12 atoms): 9 s on 4 vCPUs (Intel Xeon).", "r²SCAN single point, 5 runs (12 atoms): from 22 s (196 k-points, light settings) to 49 s (500 k-points) on 4 vCPUs (Intel Xeon), summing to 3.1 min.", "r²SCAN relaxation (12 atoms, 196 k-points, 4 steps): 10 s on 16 vCPUs (AMD EPYC).", "r²SCAN single point with band energies (12 atoms, 256 k-points, bands at 150 k-points): 29 s on 16 vCPUs (Intel Xeon).", "r²SCAN single point with density of states (12 atoms, 108 k-points, 864-point k-mesh for the density of states): 13 s on 16 vCPUs (AMD EPYC).", "r²SCAN+SOC single point with density of states (12 atoms, 108 k-points, 864-point k-mesh for the density of states): 64 s on 16 vCPUs (Intel Xeon).", "Together these used 44 vCPU-minutes."]}}